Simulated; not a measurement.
{"material": "amorphous SiO₂/largely crystalline HfO₂ with an oxide layer of 75% Ta and 25% Mo", "family": "dipole layers between amorphous silica and largely crystalline hafnia", "design": {"dopant": "Mo", "codopant": "Ta", "share": 75}, "added_cations_1e14_per_cm2": {"Mo": 1.81, "Ta": 5.44}, "method": "Learned potentials made this structure. NEP89 quenched the two films, and PET-MAD relaxed them, and then, with every mass set to 25 u, melted the middle of the stack at 5000 K, held it at 3200 K for 4.5 ps, cooled it to 1400 K in 9 ps and then to 100 K, and relaxed it. r²SCAN at 500 eV (PAW, Γ point, dipole correction) then relaxed it for up to 12 steps, towards 0.12 eV/Å. Atoms tagged 0 stayed where the potentials put them, and those tagged 2 moved as one body. The undoped stacks' and crystalline oxides' values were calculated beforehand in the DFT code, with the same PAW files. A threshold shift is the vacuum step of a blank, which is the same stack with a layer of HfO₂, less this stack's.", "check_against_measurements": "This method missed its check: for six elements, differences between mean shifts were 0.32 V off, where 0.25 was allowed and predicting no change gives 0.44. That supports a large change's direction, and not its size. The other quantities are unchecked. No measured shift was compared for Mo.", "limits": "There is no silicon channel, gate metal or fixed charge, and the layer was put at the interface by hand. The potentials have no explicit long-range electrostatics. PET-MAD's energies favour large dipoles more than r²SCAN's do, so it probably exaggerates differences between layers. The slab's free faces can set its gap. The melt's height is fixed by an assumed volume for each oxide, which the added thickness mostly repeats.", "note": "This is one small glass. Its step scatters from glass to glass by 0.6 to 1.2 V, depending on the layer, so only the mean of many is a prediction. A state's shares are as the DFT code divides it among the atoms, and another division would give other shares.", "zero_of_the_shifts": "The blank only adds HfO₂ to HfO₂, which should shift nothing, yet its vacuum step lies 0.26 ± 0.05 V from that of the stack with no layer, for an unknown cause. So the zero of these shifts is unsure by about that much, and those from the blank were mostly more negative than the measured ones.", "threshold_shift_of_all_cells_V": {"mean": -0.332, "standard_error": 0.071, "cells": 123, "mean_from_the_stack_with_no_layer": -0.061}, "r2SCAN": {"vacuum_step_hafnia_less_silica_eV": 0.244, "slab_gap_eV": 2.445, "highest_filled_state_shares": {"O": 0.95, "Si": 0.0, "Hf": 0.05, "Ta": 0.0, "Mo": 0.0}, "lowest_empty_state_shares": {"O": 0.38, "Si": 0.0, "Hf": 0.0, "Ta": 0.1, "Mo": 0.51}, "threshold_shift_V": -2.243, "largest_force_left_eV_per_angstrom": 0.189, "dopants": {"Mo": {"effective_coordination_number": 3.76, "oxygen_bond_angstrom": 1.767, "share_of_its_oxygens_on_Si": 0.0, "share_of_its_oxygens_on_Hf": 0.25}, "Ta": {"effective_coordination_number": 4.59, "oxygen_bond_angstrom": 1.921, "share_of_its_oxygens_on_Si": 0.0, "share_of_its_oxygens_on_Hf": 0.45}}, "Si_O_Si_bridges": 48, "oxygens_on_one_Si": 0, "O_O_bonds": 0}, "HSE06_on_that_structure": {"vacuum_step_hafnia_less_silica_eV": 0.271, "slab_gap_eV": 3.475}, "structure_from_the_learned_potentials": {"cell_angstrom": [10.5, 10.5, 30.0], "elements": "O O O O Si O O Si O O O Si O O Si O O Si O O O O O O O O O O Si O Si O Si O O Si O Si O O O O Si O Si O O Si O O Si Si Si O O Si O O O O O Si Si O Si Si O Si Si Si O O O O O O O O O O O Hf Hf O Hf Hf O O O O O O O O O O O O O Hf O Hf O Hf O O O Hf O O O O Hf O O O O O Hf O Hf O Hf Hf Hf Hf Hf Hf Hf Hf O O O Hf Hf O O Hf O O O Hf O Hf O O O O Ta O O O O O Ta Mo O O Ta O Ta Ta O O O O O O O O O Mo Ta", "tags": "10111101010011110011001101001001100010001001010101010111000000010100100111211111222121211122212122222212121112221111221211211111212212222222111211111111111111111111111111111", "positions_angstrom": [[1.314, 1.924, 9.928], [8.316, 8.392, 5.427], [4.833, 3.962, 11.709], [1.308, 0.352, 12.046], [1.451, 1.89, 11.558], [8.798, 4.692, 12.191], [6.318, 6.711, 5.249], [4.439, 2.379, 11.553], [1.421, 1.264, 5.503], [6.618, 0.564, 10.134], [6.534, 1.057, 5.928], [5.37, 5.598, 5.94], [4.533, 9.408, 10.338], [4.4, 5.071, 9.493], [8.56, 8.853, 11.492], [0.215, 2.82, 12.093], [9.181, 1.003, 5.569], [1.27, 0.757, 8.8], [7.782, 10.105, 12.242], [8.176, 2.138, 11.68], [0.269, 9.429, 5.704], [5.67, 9.144, 5.736], [8.138, 7.414, 12.142], [3.296, 7.432, 9.12], [2.613, 5.385, 7.544], [6.668, 5.596, 10.929], [7.86, 4.992, 8.105], [8.038, 2.604, 7.286], [5.075, 5.374, 10.928], [3.978, 0.631, 5.704], [2.709, 4.539, 6.16], [9.11, 6.163, 10.064], [3.664, 8.042, 10.588], [3.137, 3.019, 6.457], [5.168, 0.045, 8.001], [8.206, 8.943, 8.328], [1.149, 9.859, 9.608], [0.126, 0.5, 6.086], [1.202, 4.577, 5.567], [2.591, 0.856, 7.873], [2.902, 2.374, 12.116], [9.595, 8.329, 7.749], [6.825, 8.054, 6.01], [4.416, 6.818, 11.407], [2.78, 1.459, 6.372], [4.315, 1.61, 10.102], [8.992, 4.563, 5.765], [8.165, 5.979, 11.386], [10.44, 6.802, 5.775], [5.659, 1.546, 12.324], [10.389, 5.257, 6.248], [1.107, 9.488, 11.193], [3.793, 6.082, 8.384], [10.169, 8.919, 11.637], [9.42, 3.613, 9.869], [7.059, 0.97, 11.64], [3.939, 5.173, 5.272], [8.042, 10.459, 7.762], [7.034, 8.044, 7.639], [0.086, 0.824, 7.699], [4.993, 6.322, 7.341], [9.786, 8.22, 6.134], [7.77, 4.099, 6.755], [8.162, 8.876, 9.926], [9.235, 4.966, 8.974], [5.113, 0.258, 9.596], [6.305, 4.276, 6.097], [5.329, 0.082, 6.378], [9.282, 3.3, 11.46], [7.97, 1.132, 6.65], [10.423, 5.112, 7.882], [2.318, 8.43, 11.419], [4.528, 3.583, 21.112], [9.77, 3.553, 21.116], [5.652, 7.042, 24.697], [9.79, 7.013, 21.089], [1.942, 1.879, 18.515], [7.03, 3.585, 20.805], [4.552, 10.401, 20.839], [2.347, 8.775, 19.237], [8.415, 1.79, 22.935], [1.695, 8.787, 24.323], [4.281, 0.039, 23.224], [4.535, 5.241, 19.171], [9.529, 3.54, 23.224], [5.893, 5.283, 20.618], [5.693, 5.285, 22.741], [3.049, 4.004, 17.296], [9.777, 8.786, 19.283], [7.108, 7.048, 20.669], [8.094, 7.036, 24.749], [2.843, 0.038, 24.748], [3.166, 5.289, 22.936], [2.009, 5.331, 19.193], [0.402, 7.04, 24.695], [5.663, 3.91, 16.388], [5.652, 3.538, 24.699], [0.445, 8.786, 22.738], [2.843, 3.538, 24.751], [1.694, 5.288, 24.323], [8.094, 0.038, 24.748], [6.947, 8.787, 24.325], [1.839, 0.208, 20.61], [1.695, 1.786, 24.324], [7.174, 5.263, 18.79], [0.443, 5.289, 22.737], [7.286, 8.885, 18.657], [0.807, 8.842, 20.632], [4.546, 7.044, 21.111], [3.166, 1.789, 22.935], [8.417, 8.787, 22.934], [8.414, 5.289, 22.933], [8.65, 7.063, 19.367], [1.755, 7.617, 15.0], [1.791, 7.054, 20.966], [4.451, 8.577, 15.588], [8.094, 3.54, 24.751], [5.693, 1.78, 22.741], [3.236, 6.959, 19.463], [0.442, 1.779, 22.739], [3.238, 3.631, 19.404], [7.076, 10.421, 20.803], [6.946, 1.786, 24.325], [5.889, 8.756, 20.544], [3.237, 0.164, 18.989], [0.635, 5.31, 20.656], [0.652, 1.812, 20.637], [8.516, 3.481, 19.438], [4.28, 3.539, 23.228], [5.876, 1.736, 20.57], [2.843, 7.038, 24.749], [5.694, 8.786, 22.741], [9.82, 0.082, 21.098], [9.531, 0.039, 23.222], [6.946, 5.288, 24.326], [3.166, 8.788, 22.934], [0.403, 3.54, 24.693], [4.281, 7.04, 23.224], [5.653, 0.039, 24.697], [0.402, 0.038, 24.695], [9.778, 1.856, 19.208], [8.58, 0.102, 19.426], [2.473, 10.378, 17.096], [9.531, 7.039, 23.222], [0.621, 7.361, 17.366], [8.447, 3.675, 17.296], [3.077, 2.166, 15.342], [9.682, 5.287, 19.225], [1.682, 1.421, 16.493], [1.805, 3.458, 20.817], [7.296, 1.759, 19.109], [10.345, 5.424, 15.341], [4.998, 10.391, 17.689], [7.202, 9.716, 15.925], [3.909, 3.825, 15.791], [3.321, 7.204, 15.604], [0.43, 0.485, 15.444], [9.164, 0.158, 17.407], [6.976, 5.316, 16.828], [3.111, 6.846, 17.259], [9.283, 3.576, 15.672], [9.008, 10.492, 15.669], [4.406, 1.934, 19.198], [7.852, 4.894, 15.187], [8.609, 6.707, 17.098], [8.685, 1.873, 15.034], [6.003, 6.862, 16.655], [0.436, 3.002, 16.319], [4.906, 8.151, 18.841], [3.688, 5.467, 14.838], [9.585, 8.61, 15.197], [10.106, 7.067, 16.068], [5.925, 8.938, 17.173]]}, "structure_after_r2SCAN": {"cell_angstrom": [10.5, 10.5, 30.0], "elements": "O O O O Si O O Si O O O Si O O Si O O Si O O O O O O O O O O Si O Si O Si O O Si O Si O O O O Si O Si O O Si O O Si Si Si O O Si O O O O O Si Si O Si Si O Si Si Si O O O O O O O O O O O Hf Hf O Hf Hf O O O O O O O O O O O O O Hf O Hf O Hf O O O Hf O O O O Hf O O O O O Hf O Hf O Hf Hf Hf Hf Hf Hf Hf Hf O O O Hf Hf O O Hf O O O Hf O Hf O O O O Ta O O O O O Ta Mo O O Ta O Ta Ta O O O O O O O O O Mo Ta", "tags": "10111101010011110011001101001001100010001001010101010111000000010100100111211111222121211122212122222212121112221111221211211111212212222222111211111111111111111111111111111", "positions_angstrom": [[1.298, 1.925, 9.908], [8.316, 8.392, 5.427], [4.805, 4.013, 11.729], [1.386, 0.346, 12.022], [1.466, 1.882, 11.533], [8.778, 4.595, 12.226], [6.318, 6.711, 5.249], [4.45, 2.428, 11.495], [1.421, 1.264, 5.503], [6.592, 0.5, 10.085], [6.534, 1.057, 5.928], [5.37, 5.598, 5.94], [4.436, 9.465, 10.325], [4.419, 5.091, 9.498], [8.557, 8.864, 11.505], [0.219, 2.795, 12.055], [9.181, 1.003, 5.569], [1.27, 0.757, 8.8], [7.767, 10.151, 12.226], [8.194, 2.095, 11.448], [0.269, 9.429, 5.704], [5.67, 9.144, 5.736], [8.163, 7.415, 12.158], [3.295, 7.438, 9.103], [2.613, 5.385, 7.544], [6.68, 5.59, 10.959], [7.86, 4.992, 8.105], [8.038, 2.604, 7.286], [5.082, 5.413, 10.939], [3.978, 0.631, 5.704], [2.709, 4.539, 6.16], [9.112, 6.117, 10.113], [3.644, 8.058, 10.57], [3.137, 3.019, 6.457], [5.168, 0.045, 8.001], [8.206, 8.943, 8.328], [1.174, 9.856, 9.603], [0.126, 0.5, 6.086], [1.202, 4.577, 5.567], [2.591, 0.856, 7.873], [2.914, 2.418, 12.011], [9.595, 8.329, 7.749], [6.825, 8.054, 6.01], [4.449, 6.872, 11.376], [2.78, 1.459, 6.372], [4.349, 1.684, 10.029], [8.992, 4.563, 5.765], [8.167, 5.959, 11.443], [10.44, 6.802, 5.775], [5.673, 1.592, 12.24], [10.389, 5.257, 6.248], [1.115, 9.485, 11.192], [3.793, 6.082, 8.384], [10.156, 8.968, 11.606], [9.471, 3.617, 9.835], [7.041, 0.981, 11.553], [3.939, 5.173, 5.272], [8.042, 10.459, 7.762], [7.034, 8.044, 7.639], [0.086, 0.824, 7.699], [4.993, 6.322, 7.341], [9.786, 8.22, 6.134], [7.77, 4.099, 6.755], [8.157, 8.863, 9.93], [9.235, 4.966, 8.974], [5.072, 0.277, 9.579], [6.305, 4.276, 6.097], [5.329, 0.082, 6.378], [9.306, 3.247, 11.396], [7.97, 1.132, 6.65], [10.423, 5.112, 7.882], [2.291, 8.383, 11.418], [3.708, 4.086, 20.29], [8.935, 4.052, 20.284], [4.821, 7.546, 23.881], [8.964, 7.527, 20.267], [1.097, 2.388, 17.688], [6.21, 4.09, 19.98], [3.719, 10.899, 20.004], [1.516, 9.282, 18.43], [7.584, 2.295, 22.119], [0.864, 9.292, 23.507], [3.45, 0.543, 22.408], [3.71, 5.752, 18.365], [8.698, 4.045, 22.408], [5.076, 5.79, 19.805], [4.862, 5.789, 21.925], [2.251, 4.525, 16.491], [8.951, 9.293, 18.467], [6.283, 7.548, 19.844], [7.263, 7.541, 23.933], [2.011, 0.542, 23.932], [2.335, 5.793, 22.12], [1.186, 5.833, 18.387], [-0.43, 7.544, 23.879], [4.869, 4.399, 15.616], [4.821, 4.042, 23.883], [-0.387, 9.291, 21.922], [2.012, 4.042, 23.935], [0.863, 5.792, 23.507], [7.262, 0.542, 23.932], [6.116, 9.291, 23.509], [1.01, 0.724, 19.784], [0.864, 2.29, 23.508], [6.345, 5.748, 17.967], [-0.388, 5.793, 21.921], [6.459, 9.391, 17.85], [-0.024, 9.346, 19.818], [3.72, 7.556, 20.296], [2.334, 2.294, 22.119], [7.586, 9.292, 22.118], [7.583, 5.793, 22.117], [7.827, 7.572, 18.55], [0.901, 8.1, 14.236], [0.96, 7.56, 20.149], [3.637, 9.058, 14.714], [7.262, 4.044, 23.935], [4.862, 2.284, 21.925], [2.406, 7.468, 18.66], [-0.389, 2.284, 21.923], [2.421, 4.146, 18.609], [6.246, 10.933, 19.99], [6.114, 2.291, 23.509], [5.063, 9.259, 19.74], [2.414, 0.655, 18.181], [-0.195, 5.814, 19.84], [-0.188, 2.321, 19.826], [7.689, 3.989, 18.598], [3.449, 4.044, 22.412], [5.05, 2.247, 19.748], [2.012, 7.542, 23.933], [4.862, 9.29, 21.925], [8.992, 0.592, 20.279], [8.7, 0.543, 22.406], [6.114, 5.792, 23.51], [2.334, 9.292, 22.118], [-0.429, 4.044, 23.877], [3.45, 7.544, 22.408], [4.822, 0.544, 23.881], [-0.43, 0.543, 23.879], [8.946, 2.36, 18.371], [7.747, 0.61, 18.618], [1.666, 10.869, 16.274], [8.7, 7.543, 22.406], [-0.167, 7.774, 16.685], [7.671, 4.229, 16.434], [2.265, 2.647, 14.613], [8.854, 5.793, 18.414], [0.853, 1.924, 15.723], [0.977, 3.956, 20.006], [6.457, 2.268, 18.279], [9.537, 5.943, 14.578], [4.192, 10.886, 16.857], [6.391, 10.175, 15.111], [3.122, 4.316, 15.0], [2.498, 7.7, 14.795], [-0.391, 0.98, 14.643], [8.339, 0.637, 16.61], [6.176, 5.819, 16.004], [2.32, 7.367, 16.454], [8.469, 4.091, 14.777], [8.205, 10.96, 14.874], [3.566, 2.433, 18.382], [7.015, 5.43, 14.324], [7.795, 7.214, 16.3], [7.848, 2.346, 14.263], [5.173, 7.347, 15.841], [-0.369, 3.517, 15.384], [4.08, 8.664, 18.032], [2.877, 5.967, 14.05], [8.85, 9.101, 14.492], [9.355, 7.554, 15.341], [5.114, 9.426, 16.365]]}, "run_times": ["melt and quench of 2 cells with the learned potential PET-MAD, 64 runs (173 atoms): 2,261 to 5,002 s each on 4 vCPUs (AMD EPYC, Intel Xeon).", "r²SCAN relaxation, 128 runs (173 atoms): 143 to 1,154 s each on 16 vCPUs (AMD EPYC, Intel Xeon).", "HSE06 single point, 4 runs (173 atoms): 465 to 1,065 s each on 16 vCPUs (AMD EPYC, Intel Xeon)."]}